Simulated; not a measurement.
{"formula": "NaPdInF6", "space_group": "P-31c", "property": "band gap", "method": {"name": "HSE06, without phonons or spin–orbit coupling", "program": "dft", "known_error": "In our one test on a magnet of a 4d or 5d metal HSE06's gap was about 2 eV wider than the measured one, and in 44 magnetic insulators of 3d metals it missed by 0.7 eV on average."}, "notes": ["The least direct gap is taken within one spin.", "HSE06's band edges were sought on its k-mesh, at points where the ground state's bands lie at or near their edges, and where its own levels pointed to a narrower gap. So a place that symmetry doesn't fix is usually taken from those bands, and is only rough.", "Excitations within a partly filled d shell can absorb light far below this gap.", "HSE06 with spin–orbit coupling isn't set up here for magnets.", "Spin–orbit coupling, which is left out, may change this gap.", "Coordinates of k are in the reciprocal axes of the conventional cell.", "The remaining notes are on the crystal's structure and ground state.", "r²SCAN can choose the wrong magnetic order, or give one to a crystal that really has none."], "caution": "The crystal's structure or ground state is in some doubt; see the notes after the results.", "structure": {"cell": {"a": 5.635, "c": 9.322}, "sites": [["Na", "2b", 0, 0, 0], ["Pd", "2c", "1/3", "2/3", 0.25], ["In", "2d", "2/3", "1/3", 0.25], ["F", "12i", 0.0128, 0.3555, 0.6327]], "relaxed_in": "r²SCAN", "starting_structure": "a calculated one from the Alexandria database"}, "values": {"band_gap_eV": 4.23, "gap_type": "between opposite spins", "valence_top_at": "near k = (0.66, −0.32, 0.36)", "conduction_bottom_at": "near k = (0.43, 0.14, 0.25)", "least_direct_gap_eV": 4.65, "least_direct_gap_at": "near k = (0.43, 0.14, 0.25)", "band_gap_with_spin_orbit_eV": null}, "ground_state": {"method": "r²SCAN", "program": "dft", "energy_above_hull_meV_per_atom": 33, "band_gap_eV": 2.44, "magnetic_order": "ferromagnetic", "kind_of_order_is_decided_in_this_method": false}, "notes_on_the_results": {"notes": ["The valence top is in the majority spin, and the conduction bottom in the other.", "The remaining notes are on the crystal's structure and ground state.", "The magnetic order is undecided, since the lowest states are too close to rank with confidence."]}, "run_times": {"this_property": ["HSE06 single point with band energies (18 atoms, 48 k-points, bands at 6 k-points, spin-polarised): 1.7 min on 16 vCPUs (Intel Xeon)."]}}